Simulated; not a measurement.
{"formula": "Ba4Bi5As2", "space_group": "P2/m", "property": "relaxed structure and formation energy", "method": {"name": "r²SCAN+rVV10", "program": "our DFT code"}, "notes": ["A learned potential took the relaxation's first steps, and DFT finished it. No distortion of lower symmetry was looked for, except any that an order of spins or orbitals brings, so the crystal may be unstable against one.", "The values with spin–orbit coupling rest on a further run, with no atom moved. All the others leave it out. In our tests on six compounds, our DFT code and VASP differed by 0.01 eV per atom on average in the coupling's effect on the formation energy.", "The hull is built from a list of measured and predicted phases of these elements, in the same method. Most of those were relaxed by a learned potential and then loosely by DFT, which in a few left the potential's cell as it was.", "Without spin–orbit coupling, which lowers free atoms of Tl, Pb, Bi and Po, the cohesive energy is too high.", "The states at the Fermi level are averaged over about 0.1 eV.", "A label such as Ba1 counts that element's sites, in the structure's order.", "The formation energy is relative to bcc Ba, rhombohedral Bi and grey As.", "Our list of phases has no other structure of this formula, so none was compared."], "structure": {"cell": {"a": 8.155, "b": 4.949, "c": 9.657, "beta": 96.38}, "sites": [["Ba", "2m", 0.2684, 0, 0.5823], ["Ba", "2m", 0.2864, 0, 0.1385], ["Bi", "1b", 0, 0.5, 0], ["Bi", "2n", 0.031, 0.5, 0.3334], ["Bi", "2n", 0.348, 0.5, 0.8616], ["As", "2n", 0.4234, 0.5, 0.3821]], "relaxed_in": "r²SCAN+rVV10", "before_relaxation": {"source": "a calculated one from the Alexandria database", "space_group": "P2/m", "cell": {"a": 8.002, "b": 4.976, "c": 10.17, "beta": 95.37}, "sites": [["Ba", "2m", 0.2619, 0, 0.5791], ["Ba", "2m", 0.2874, 0, 0.138], ["Bi", "1b", 0, 0.5, 0], ["Bi", "2n", 0.0479, 0.5, 0.3254], ["Bi", "2n", 0.3493, 0.5, 0.852], ["As", "2n", 0.4226, 0.5, 0.3808]]}}, "values": {"formation_energy_eV_per_atom": -0.903, "energy_above_hull_meV_per_atom": 40, "cohesive_energy_eV_per_atom": 3.43, "band_gap_eV": 0.0, "states_at_fermi_level_per_eV_per_atom": 0.38, "unenhanced_sommerfeld_coefficient_mJ_per_K2_per_mol_of_atoms": 0.88, "density_g_per_cm3": 7.48, "volume_Å3_per_atom": 35.21, "magnetic_order": "none", "formation_energy_with_spin_orbit_eV_per_atom": -0.922, "band_gap_with_spin_orbit_eV": 0.0, "states_at_fermi_level_with_spin_orbit_per_eV_per_atom": 0.3, "dimensions_of_bonding": 3, "is_polar": false, "nearest_neighbours_Å": {"As–As": 2.47, "Bi–As": 3.16, "Bi–Bi": 3.2, "Ba–As": 3.46}, "neighbours": {"Ba1": "4 As (2 at 3.46 and 2 at 3.52 Å) and 6 Bi (2 at 3.63, 2 at 3.66 and 2 at 3.82 Å)", "Ba2": "2 As at 3.51 Å and 8 Bi at 3.56 to 3.87 Å", "Bi1": "4 Bi (2 at 3.20 and 2 at 3.27 Å) and 4 Ba at 3.56 Å", "Bi2": "1 As at 3.18 Å, 3 Bi (1 at 3.20, 1 at 3.31 and 1 at 3.44 Å) and 6 Ba (2 at 3.63, 2 at 3.82 and 2 at 3.86 Å)", "Bi3": "1 As at 3.16 Å, 3 Bi (1 at 3.27 and 2 at 3.44 Å) and 6 Ba (2 at 3.66, 2 at 3.72 and 2 at 3.87 Å)", "As": "1 As at 2.47 Å, 2 Bi at 3.16 and 3.18 Å and 6 Ba (2 at 3.46, 2 at 3.51 and 2 at 3.52 Å)"}, "lowest_mixture_of_other_formulas": [{"formula": "BaBi2", "space_group": "P2_1/m", "share_of_atoms": 0.682, "formation_energy_eV_per_atom": -0.817, "structure_is_by_analogy": true}, {"formula": "Ba3As4", "space_group": "Fdd2", "share_of_atoms": 0.318, "formation_energy_eV_per_atom": -1.213, "structure_is_by_analogy": true}], "energy_above_that_mixture_meV_per_atom": 40}, "notes_on_the_results": {"notes": ["Through its 4 As, Ba1 shares a face with 1 Ba, edges with 6 Ba, and corners with 4 Ba (Ba–As–Ba 137 to 140°). Through its 2 As, Ba2 shares edges with 2 Ba, and corners with 6 Ba (Ba–As–Ba 90 to 140°). That count leaves out Bi.", "No lower state came from starting with parallel or opposed spins."], "on_the_method": {"known_error": "On compounds with a large volume per atom in our tests, it missed measured formation enthalpies by 0.06 eV per atom and volumes by 1.7% on average. Its competing phases and elements may have used any of our builds. Put on one zero, their energies agreed within 0.13 meV per atom in nine of ten, but about one magnetic run in fifty ended in another state."}}, "run_times": {"relaxation_and_ground_state": ["The learned potential PET-MAD, first guess at the structure, which DFT may not use (11 atoms): 15 s on 4 vCPUs (AMD EPYC).", "Our DFT code, r²SCAN+rVV10 single point (11 atoms, 24 k-points, spin-polarised): 25 s on 4 vCPUs (AMD EPYC).", "Our DFT code, r²SCAN+rVV10 single point, 9 runs (light settings): from 7 s (11 atoms, 90 k-points) to 19 s (22 atoms, 45 k-points, spin-polarised) on 16 vCPUs (AMD EPYC), summing to 1.8 min.", "Our DFT code, r²SCAN+rVV10 relaxation, 2 runs (11 atoms): 22 s (96 k-points, 8 steps) and 33 s (240 k-points, 6 steps) on 16 vCPUs (AMD EPYC).", "Our DFT code, r²SCAN+rVV10 single point with band energies (11 atoms, 120 k-points, bands at 181 k-points): 15 s on 16 vCPUs (AMD EPYC).", "Our DFT code, r²SCAN+rVV10 single point with density of states (11 atoms, 48 k-points, 384-point k-mesh for the density of states): 17 s on 16 vCPUs (AMD EPYC).", "Our DFT code, r²SCAN+rVV10+SOC single point with density of states (11 atoms, 48 k-points, 384-point k-mesh for the density of states): 50 s on 16 vCPUs (AMD EPYC).", "Together these used 68 vCPU-minutes."]}}